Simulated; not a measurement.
{"series": "The Zr vacancy on Zr4Al3 (space group P6/mmm)", "what_changes": "the face", "about": "These values are gathered from the members' own records, and the series may have further members that aren't given here. A pair of members is compared in the methods that have both. The methods disagree on it if two put it in opposite orders, each by more than any stated margin, and it's otherwise too close to tell if one is within that margin. Signs are counted likewise. A percentage is null where the mean size is within the margin. Agreement between methods doesn't show that they're right.", "quantities": [{"quantity": "its migration barrier in the easiest direction, in eV", "methods_and_checks": ["Plane-wave DFT, on the structures of each member's meta-GGA, which began from a learned potential's search. PBEsol and RPBE are single points. A migration barrier is the highest saddle of the lowest route found on which the defect advances without end, over the lowest form that has the same atoms, which needn't lie on that route. The faces are bare and relaxed, and are ideal cuts unless a note says otherwise. A plane's energy here is the mean of an ideal cut's two sides, so a single face of another plane can be lower. This method missed its lab check. The main method differed from 11 measured barriers of a metal's own adatom, on faces of Al, Cu, Ir, Rh and W, by 22% on average (9 too high), and gave no value for 1 more. Our limit for passing is 20%. Vacancies, formation energies and compounds' faces are unchecked."], "members": [{"member": "(0001)"}, {"member": "(10-11)"}]}, {"quantity": "its activation energy in the easiest direction, with its effective formation from the bulk at the exact composition, in eV", "methods_and_checks": ["Plane-wave DFT, on the structures of each member's meta-GGA, which began from a learned potential's search. PBEsol and RPBE are single points. A migration barrier is the highest saddle of the lowest route found on which the defect advances without end, over the lowest form that has the same atoms, which needn't lie on that route. The faces are bare and relaxed, and are ideal cuts unless a note says otherwise. A plane's energy here is the mean of an ideal cut's two sides, so a single face of another plane can be lower. This method missed its lab check. The main method differed from 11 measured barriers of a metal's own adatom, on faces of Al, Cu, Ir, Rh and W, by 22% on average (9 too high), and gave no value for 1 more. Our limit for passing is 20%. Vacancies, formation energies and compounds' faces are unchecked."], "members": [{"member": "(0001)"}, {"member": "(10-11)"}]}]}